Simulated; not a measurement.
{"formula": "BaSbF7", "space_group": "P2_1/c", "property": "band gap", "method": {"name": "HSE06, without phonons or spin–orbit coupling, but for the values that name the coupling", "program": "dft"}, "notes": ["The change that spin–orbit coupling makes to the gap is from HSE06 made self-consistent with it."], "caution": "The crystal's structure or ground state is in some doubt; see the notes after the results.", "structure": {"cell": {"a": 5.561, "b": 9.806, "c": 10.189, "beta": 91.53}, "sites": [["Ba", "4e", 0.1882, 0.1749, 0.0098], ["Sb", "4e", 0.3307, 0.6089, 0.1838], ["F", "4e", 0.0416, 0.6909, 0.2398], ["F", "4e", 0.1161, 0.5444, 0.6128], ["F", "4e", 0.1666, 0.0508, 0.6312], ["F", "4e", 0.2712, 0.6956, 0.0187], ["F", "4e", 0.3884, 0.5406, 0.3571], ["F", "4e", 0.378, 0.0427, 0.3804], ["F", "4e", 0.516, 0.7367, 0.7395]], "relaxed_in": "r²SCAN", "starting_structure": "a calculated one from the Materials Project"}, "values": {"band_gap_eV": 5.17, "gap_type": "direct", "valence_top_at": "Γ", "conduction_bottom_at": "Γ", "least_direct_gap_eV": 5.17, "band_gap_with_spin_orbit_eV": 5.16, "least_direct_gap_with_spin_orbit_eV": 5.16}, "ground_state": {"method": "r²SCAN", "program": "dft", "energy_above_hull_meV_per_atom": 67, "band_gap_eV": 3.82, "band_gap_with_spin_orbit_eV": 3.82, "magnetic_order": "none"}, "notes_on_the_results": {"notes": ["The remaining notes are on the crystal's structure and ground state.", "The crystal lies 67 meV per atom above another structure of this formula, one built by analogy with a form of PbSbF₇, in space group P-1."], "on_the_method": {"known_error": "In our tests on ten ionic halides to which it gave 4 to 6 eV, HSE06 was 1.1 to 2.6 eV narrower than the measured band gap."}}, "run_times": {"this_property": ["HSE06 single point with band energies (36 atoms, 12 k-points, bands at 6 k-points): 33 s on 16 vCPUs (Intel Xeon 6975P-C).", "HSE06 single point (36 atoms, 12 k-points): 25 s on 16 vCPUs (AMD EPYC).", "HSE06+SOC single point (36 atoms, 12 k-points): 1.8 min on 32 vCPUs (Intel Xeon).", "Together these used 73 vCPU-minutes."]}}